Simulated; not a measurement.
{"formula": "La6Pd2PtN", "space_group": "P2_1/c", "property": "electric field gradients and quadrupole couplings", "method": {"name": "r²SCAN", "program": "dft", "known_error": "In our tests on 74 crystals, none a known magnet or with a U, 83 quadrupole couplings lay typically 10% from the measured ones, but small ones can be far off, and in four salts with nearly degenerate d orbitals Fe's Mössbauer splittings were mostly 1.6 to 3 times too large."}, "notes": ["The gradients are for atoms at rest. Vzz is the tensor's principal value of largest size. A coupling is the size of eQVzz/h, for the isotope's tabulated quadrupole moment Q (Stone, IAEA, INDC(NDS)-0833, 2021). A site's number counts its element's sites in the structure's order.", "Spin–orbit coupling is left out, which can move the gradients at and beside Pt. In our tests it moved some heavy elements' by next to nothing, and Bi's in Bi₂Se₃ by over half.", "The gradients are those of the magnetic state, whose order, uneven filling of the orbitals or slight distortion can give a site a gradient or an asymmetry that the structure's symmetry forbids. Where it makes a site's atoms differ, the largest is given. An NQR line leaves out the hyperfine field of that order, which would split it."], "caution": "Some of these results are doubtful; see the notes after them.", "values": {"sites": {"La1": {"Vzz_1e21_V_per_m2": -13.9, "asymmetry": 0.58, "isotope": "139La", "quadrupole_coupling_size_MHz": 69.4, "highest_NQR_line_MHz": 14.3}, "La2": {"Vzz_1e21_V_per_m2": -16.6, "asymmetry": 0.14, "isotope": "139La", "quadrupole_coupling_size_MHz": 82.7, "highest_NQR_line_MHz": 17.7}, "La3": {"Vzz_1e21_V_per_m2": -15.9, "asymmetry": 0.24, "isotope": "139La", "quadrupole_coupling_size_MHz": 79.1, "highest_NQR_line_MHz": 16.8}, "Pd": {"Vzz_1e21_V_per_m2": null}, "Pt": {"Vzz_1e21_V_per_m2": null}, "N": {"Vzz_1e21_V_per_m2": 1.32, "asymmetry": 0.55, "Vzz_axis": "towards a neighbouring La", "isotope": "14N", "quadrupole_coupling_size_MHz": 0.652, "highest_NQR_line_MHz": 0.578}}}, "structure": {"cell": {"a": 6.889, "b": 7.576, "c": 12.458, "beta": 121.9}, "sites": [["La", "4e", 0.1269, 0.0449, 0.2663], ["La", "4e", 0.259, 0.6647, 0.0665], ["La", "4e", 0.404, 0.2015, 0.0635], ["Pd", "4e", 0.3173, 0.1031, 0.7641], ["Pt", "2a", 0, 0, 0], ["N", "2d", 0.5, 0, 0.5]], "relaxed_in": "r²SCAN", "starting_structure": "a calculated one from the Alexandria database"}, "ground_state": {"method": "r²SCAN", "program": "dft", "energy_above_hull_meV_per_atom": 59, "magnetic_order": "ferromagnetic", "kind_of_order_is_decided_in_this_method": false}, "notes_on_the_results": {"notes": ["In 10²¹ V/m², Vzz comes out as +7.75 (asymmetry 0.55) at Pd and −9.82 (asymmetry 0.86) at Pt. That isn't given as a value, since it's what is left of large parts that cancel, on which our codes have disagreed.", "By Löwdin's projections, N's p orbital along the axis of Vzz holds 1.35 electrons, and the two across it 1.38 each on average. These counts move charge from anions to cations, so they compare only between sites with like neighbours, and to about 0.03 electron. In our tests an imbalance of under 0.2 electron followed the gradient poorly.", "At La1, La2 and La3, a coarser mesh of k-points may change the gradient by up to a quarter, or by 0.04 × 10²¹ V/m² where it is small.", "Where the asymmetry is near 1, Vzz's sign and axis say little.", "The remaining notes are on the crystal's structure and ground state.", "The magnetic order is undecided, since a rougher run with opposed spins, which are slight within the atomic spheres, ended near or below parallel spins and wasn't followed up. DFT often gives a metal weak moments that the real one lacks, so this one's may not be real."]}, "run_times": {"this_property": ["r²SCAN single point with electric field gradients, 2 runs (20 atoms, spin-polarised): 2.9 min (168 k-points) and 4.9 min (336 k-points) on 16 vCPUs (Intel Xeon).", "r²SCAN single point (20 atoms, 168 k-points, spin-polarised): 4.2 min on 16 vCPUs (Intel Xeon).", "Together these used 3.2 vCPU-hours."]}}